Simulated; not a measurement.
{"formula": "Cu5CrCl12", "space_group": "C2/m", "property": "relaxed structure and formation energy", "method": {"name": "r²SCAN+U+rVV10 (U = 3 eV on Cu and 1 eV on Cr)", "program": "dft", "known_error": "On oxides, oxysalts and halides of mono- and divalent Cu in our tests, each left out of the fit of its elements' energies, it missed measured formation enthalpies by 0.02 eV per atom on average. Its competing phases and elements may have used any of our builds. Put on one zero, their energies agreed within 0.13 meV per atom in nine of ten, but about one magnetic run in fifty ended in another state."}, "notes": ["A learned potential took the relaxation's first steps, and DFT finished it. No distortion of lower symmetry was looked for, except any that an order of spins or orbitals brings, so the crystal may be unstable against one.", "The hull is built from a list of measured and predicted phases of these elements, in the same method. Most of those were relaxed by a learned potential and then loosely by DFT, which in a few left the potential's cell as it was.", "The energies of the metals with a U, and of O₂, F₂ and Cl₂, each have a shift that is fitted to measured formation enthalpies.", "A label such as Cu1 counts that element's sites, in the structure's order.", "The formation energy is relative to Cu's fitted energy, Cr's fitted energy and Cl₂'s fitted energy.", "Our list of phases has no other structure of this formula, so none was compared.", "In our tests on five chlorides and bromides, the gap in r²SCAN with a U was up to 1.5 eV too narrow.", "r²SCAN+U+rVV10 can choose the wrong magnetic order, or give one to a crystal that really has none."], "caution": "Some of these results are doubtful; see the notes after them.", "structure": {"cell": {"a": 6.47, "b": 10.039, "c": 11.81, "beta": 102.99}, "sites": [["Cu", "2a", 0, 0, 0], ["Cu", "4g", 0, 0.3329, 0], ["Cu", "4h", 0, 0.1689, 0.5], ["Cr", "2d", 0, 0.5, 0.5], ["Cl", "4i", 0.1358, 0, 0.3938], ["Cl", "4i", 0.3299, 0, 0.8816], ["Cl", "8j", 0.0831, 0.3361, 0.3779], ["Cl", "8j", 0.1685, 0.1668, 0.1189]], "relaxed_in": "r²SCAN+U+rVV10 (U = 3 eV on Cu and 1 eV on Cr)", "before_relaxation": {"source": "a calculated one from the Alexandria database", "space_group": "C2/m", "cell": {"a": 7.016, "b": 10.066, "c": 12.822, "beta": 102.83}, "sites": [["Cu", "2a", 0, 0, 0], ["Cu", "4g", 0, 0.3331, 0], ["Cu", "4h", 0, 0.1721, 0.5], ["Cr", "2d", 0, 0.5, 0.5], ["Cl", "4i", 0.1513, 0, 0.4195], ["Cl", "4i", 0.3495, 0, 0.8898], ["Cl", "8j", 0.0503, 0.3341, 0.3814], ["Cl", "8j", 0.1501, 0.1666, 0.1103]]}}, "values": {"formation_energy_eV_per_atom": -0.884, "energy_above_hull_meV_per_atom": 15, "band_gap_eV": 0.14, "density_g_per_cm3": 3.53, "volume_Å3_per_atom": 20.76, "magnetic_order": "antiferromagnetic", "kind_of_order_is_decided_in_this_method": true, "net_moment_μB_per_formula_unit": 0.0, "dimensions_of_bonding": 2, "is_polar": false, "nearest_neighbours_Å": {"Cu–Cl": 2.29, "Cr–Cl": 2.33}, "neighbours": {"Cu1 and Cu2": "6 Cl (4 at 2.29 to 2.30 and 2 at 2.80 to 2.82 Å) [CuCl₆ octahedron, uneven bonds, angles 86 to 94°]", "Cu3": "6 Cl (2 at 2.35, 2 at 2.39 and 2 at 2.76 Å) [CuCl₆ octahedron, uneven bonds, angles 80 to 98°]", "Cr": "6 Cl (4 at 2.33 and 2 at 2.41 Å) [CrCl₆ octahedron]", "Cl1": "2 Cu at 2.39 Å and 1 Cr at 2.41 Å", "Cl2 and Cl4": "3 Cu (2 at 2.29 to 2.30 and 1 at 2.80 to 2.82 Å, the nearest two 93 to 94° apart)", "Cl3": "1 Cr at 2.33 Å and 2 Cu at 2.35 and 2.76 Å"}, "shortest_distances_of_other_pairs_Å": {"Cu–Cr": 3.32, "Cu–Cu": 3.34}, "lowest_mixture_of_other_formulas": [{"formula": "CuCl2", "space_group": "C2/m", "share_of_atoms": 0.636, "formation_energy_eV_per_atom": -0.754, "structure_is_from": "the Materials Project"}, {"formula": "CrCl3", "space_group": "R-3", "share_of_atoms": 0.222, "formation_energy_eV_per_atom": -1.428, "structure_is_from": "the Materials Project"}, {"formula": "Cu13Cl15", "space_group": "Cm", "share_of_atoms": 0.141, "formation_energy_eV_per_atom": -0.716, "structure_is_by_analogy": true}], "energy_above_that_mixture_meV_per_atom": 15}, "notes_on_the_results": {"notes": ["Through their 6 Cl, Cu1 and Cu2 each share edges with 6 Cu. Through its 6 Cl, Cu3 shares edges with 3 Cu and 3 Cr. Through its 6 Cl, Cr shares edges with 6 Cu.", "The strongest bonds, judged by their lengths, form layers, and the shortest contact between those is Cl–Cl at 3.59 Å.", "In its magnetic order, a distortion shifts atoms by up to 0.01 Å, which is averaged out in the structure that is given.", "Occupations of the d shells' natural orbitals, out of 1 for each spin, with U = 1 eV on Cr and 3 eV on Cu: Cu1, majority 1.00 × 3, 0.99 × 2 and minority 1.00 × 3, 0.99, 0.46; Cu2, majority 1.00 × 3, 0.99 × 2 and minority 1.00 × 3, 0.99, 0.46; Cu3, majority 1.00 × 3, 0.99 × 2 and minority 1.00 × 3, 0.99, 0.70; Cr, majority 0.99 × 2, 0.98, 0.39, 0.36 and minority 0.27, 0.24, 0.08 × 3.", "The electrons with a U may settle in several states, and this is the lowest that a search found in this cell.", "Whether the band gap is direct is left open, since the calculated cell, of 36 atoms, is nearly 6 copies of a smaller one, whose bands it folds together."]}, "run_times": {"relaxation_and_ground_state": ["The learned potential PET-OMat, first guess at the structure, which DFT may not use (18 atoms): 8 s on 4 vCPUs (Intel Xeon).", "r²SCAN+U+rVV10 single point, 34 runs (spin-polarised): from 9 s (18 atoms, 32 k-points, light settings) to 69 s (36 atoms, 25 k-points, light settings) on 16 vCPUs (Intel Xeon), summing to 15 min.", "r²SCAN+U+rVV10 single point (18 atoms, 32 k-points, light settings): 27 s on 4 vCPUs (Intel Xeon).", "r²SCAN+U+rVV10 search for the lowest filling of the orbitals (18 atoms, 9 k-points, spin-polarised, light settings): 71 s on 4 vCPUs (Intel Xeon).", "r²SCAN+U+rVV10 search for the lowest filling of the orbitals (36 atoms, 4 k-points, spin-polarised, light settings): 38 s on 16 vCPUs (Intel Xeon).", "r²SCAN+U+rVV10 relaxation, 6 runs (spin-polarised): from 24 s (18 atoms, 54 k-points, 2 steps) to 2.4 min (36 atoms, 64 k-points, 2 steps) on 16 vCPUs (Intel Xeon), summing to 7.5 min.", "r²SCAN+U+rVV10 single point with band energies, 2 runs (36 atoms, 64 k-points, spin-polarised): 2.6 min (bands at 67 k-points) and 2.9 min (bands at 111 k-points) on 16 vCPUs (Intel Xeon).", "Together these used 7.6 vCPU-hours."]}}